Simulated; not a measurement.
{"formula": "SrZnO2", "space_group": "P3_121", "property": "lattice thermal conductivity", "of": {"temperature_K": 300}, "method": {"name": "the phonons' Boltzmann equation with three-phonon, four-phonon and isotope scattering, and wave-like tunnelling between branches, on forces from r²SCAN", "program": "The DFT code, phono3py 4.13 and FourPhonon 1.3, with our own scripts for the force constants", "known_error": "In our test of r²SCAN near 300 K on 7 crystals with such strongly damped phonons, it was typically a factor of 1.4 from the measured value, and mostly too low."}, "notes": ["The crystal is taken as perfectly ordered, and any mixing of its elements on one kind of site, as in a solid solution, would usually lower the conductivity, and greatly if their masses differ widely.", "The conductivity is a mean over directions, for the perfect lattice as it is at 0 K, whether or not that survives to this temperature.", "The force constants were fitted to the forces in 118 randomly displaced supercells, with Born charges found by perturbation theory with r²SCAN.", "The strongest bonds set the cubic forces' share, which says little of a loosely held atom.", "The carriers' medians are weighted by the heat that each mode carries, and that of the free path needn't be the product of the other two. These medians follow whichever modes still carry the heat, so more scattering can raise them.", "Branches are counted from the lowest at each wavevector.", "The phonons' mesh has 729 wavevectors, and a listed mode's share of the heat is that of all its equivalent wavevectors together. The modes nearest Γ also stand for the longer waves that the mesh misses, so their shares, and those of the lowest frequencies, depend on the mesh. The four-phonon rates are sampled at random, so the lifetime and share of a mode that is scattered mostly that way can be far off.", "Tunnelling between branches is in the conductivity, and is left out of the shares of the heat and of the medians.", "The grains' walls are taken to scatter every phonon. The values by axis within one grain have the bulk crystal's tunnelling.", "Wavevectors q are in the reciprocal axes of the conventional cell.", "The remaining notes are on the crystal's structure and ground state.", "The gap in r²SCAN is typically 20 to 30% too narrow, by our tests."], "caution": "Some of these results are doubtful; see the notes after them.", "values": {"conductivity_W_per_m_K": 1.8, "conductivity_by_axis_W_per_m_K": {"a": 1.7, "b": 1.7, "c": 2.1}, "isotopically_pure_conductivity_W_per_m_K": 1.8, "conductivity_in_100_nm_grains_W_per_m_K": 1.7, "conductivity_by_axis_within_one_100_nm_grain_W_per_m_K": {"a": 1.6, "b": 1.6, "c": 1.9}, "frequency_below_which_heat_is_carried_in_100_nm_grains_cm-1": {"50%": 79, "90%": 171}, "percent_of_heat_by_the_lowest_three_branches_in_100_nm_grains": 37, "lattice_thermal_diffusivity_mm2_per_s": 0.8, "isochoric_heat_capacity_MJ_per_m3_K": 2.31, "heat_carriers": {"median_free_path_nm": 3.6, "median_speed_km_per_s": 2.0, "median_lifetime_ps": 1.9, "percent_of_heat_capacity_that_carries_half_the_heat": 3.8}, "frequency_below_which_heat_is_carried_cm-1": {"50%": 75, "90%": 168}, "percent_of_heat_by_frequency_cm-1": {"0 to 25": 15, "25 to 50": 17, "50 to 75": 19, "75 to 100": 17, "100 to 125": 10, "125 to 150": 7, "150 to 175": 7, "175 to 200": 3, "200 to 225": 1, "over 225": 4}, "percent_of_heat_by_branch": {"1": 13, "2": 23, "3": 5, "4": 9, "5": 13, "6": 6, "7 to 36": 32}, "modes_that_carry_the_most_heat": [{"branch": 2, "at": "q = (1/9, 0, 0)", "equivalent_wavevectors": 6, "frequency_cm-1": 21, "speed_km_per_s": 2.7, "lifetime_ps": 24, "percent_of_heat": 4.3}, {"branch": 1, "at": "q = (1/9, 0, 0)", "equivalent_wavevectors": 6, "frequency_cm-1": 19, "speed_km_per_s": 2.4, "lifetime_ps": 15, "percent_of_heat": 2.3}, {"branch": 1, "at": "q = (0, 1/9, 1/9)", "equivalent_wavevectors": 6, "frequency_cm-1": 24, "speed_km_per_s": 2.4, "lifetime_ps": 18, "percent_of_heat": 2.0}, {"branch": 2, "at": "q = (1/9, 0, 1/9)", "equivalent_wavevectors": 6, "frequency_cm-1": 24, "speed_km_per_s": 2.5, "lifetime_ps": 14, "percent_of_heat": 1.9}, {"branch": 2, "at": "q = (0, 1/9, 1/9)", "equivalent_wavevectors": 6, "frequency_cm-1": 25, "speed_km_per_s": 2.5, "lifetime_ps": 11, "percent_of_heat": 1.4}, {"branch": 5, "at": "q = (1/9, 1/9, 0)", "equivalent_wavevectors": 6, "frequency_cm-1": 75, "speed_km_per_s": 4.8, "lifetime_ps": 3.4, "percent_of_heat": 1.4}, {"branch": 4, "at": "q = (0, 1/9, 2/9)", "equivalent_wavevectors": 6, "frequency_cm-1": 70, "speed_km_per_s": 4.7, "lifetime_ps": 3.6, "percent_of_heat": 1.3}, {"branch": 2, "at": "q = (1/9, 1/9, 1/9)", "equivalent_wavevectors": 12, "frequency_cm-1": 35, "speed_km_per_s": 2.0, "lifetime_ps": 8.5, "percent_of_heat": 1.1}], "heat_capacity_weighted_anharmonic_linewidth_percent_of_frequency": 4.5, "cubic_forces_at_classical_thermal_displacements_percent_of_harmonic": 21, "four_phonon_percent_of_heat_carrying_phonons_scattering": 27, "tunnelling_percent_of_conductivity": 22}, "structure": {"cell": {"a": 5.681, "c": 6.517}, "sites": [["Sr", "3a", 0.3485, 0, "1/3"], ["Zn", "3b", 0.4061, 0, "5/6"], ["O", "6c", 0.0986, 0.6866, 0.9464]], "relaxed_in": "r²SCAN", "starting_structure": "a calculated one from the Alexandria database"}, "ground_state": {"method": "r²SCAN", "program": "dft", "energy_above_hull_meV_per_atom": 27, "magnetic_order": "none"}, "notes_on_the_results": {"notes": ["The conductivity would be 44% higher without four-phonon scattering, and 1% lower in the relaxation-time approximation.", "Our own correction for the longest sound waves, which phono3py's mesh samples poorly, gives 6% of the conductivity.", "Tunnelling isn't calculated again for the mean values without four-phonon scattering, with one isotope of each element and in grains, but is held at 0.40 W/(m K).", "By the fitted force constants, the lowest optical mode at Γ is 48 cm⁻¹, moving the atoms mostly along c, with 64% of its kinetic energy on Sr, 21% on O and 15% on Zn; and the lowest mode of the waves that double the cell, at M, is 41 cm⁻¹, with 78% of its kinetic energy on Sr and 19% on O.", "At 300 K its phonons are strongly damped. Heat then also shifts their frequencies, which is left out, and can change the value by a third or more.", "A separate calculation of its harmonic spectrum, by frozen waves, found no imaginary mode at its own wavevectors.", "The remaining notes are on the crystal's structure and ground state.", "The crystal lies 27 meV per atom above another structure of this formula, a measured one (COD 1540012) in space group Pnma."]}, "run_times": {"this_property": ["Drawing of randomly displaced supercells: 2 s on 4 vCPUs (Intel Xeon).", "r²SCAN single point, 66 runs: from 11 s (36 atoms, 6 k-points) to 27 s (60 atoms, 4 k-points) on 4 vCPUs (AMD EPYC), summing to 20 min.", "r²SCAN single point, 56 runs: from 7 s (48 atoms, 2×2×2 k-mesh) to 15 s (60 atoms, 9 k-points) on 16 vCPUs (AMD EPYC), summing to 9.8 min.", "r²SCAN DFPT permittivity and Born charges with their ground state (12 atoms, 100 k-points, further k-points of its own for the field's response): 10 s on 16 vCPUs (AMD EPYC).", "phono3py and FourPhonon, phonon Boltzmann transport with three-phonon scattering and randomly sampled four-phonon processes, after a fit of force constants to given forces (12 atoms, 729 three-phonon q-points): 3.8 min on 16 vCPUs (Intel Xeon).", "Together these used 5.0 vCPU-hours."]}}